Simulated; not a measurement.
{"fragment": "MoO2F", "formula": "MoO2F", "covered_by": "C*, 8 in the cell, or 7.1 a nm²", "face": "Mo(110)", "about": "Part of a network of reactions for the thermal atomic layer deposition of Mo on itself. The slab was cut from the crystal at rev-vdW-DF2's lattice (a = 3.149 Å), and is 6.7 Å thick, with its lowest 50% of atoms held. In rev-vdW-DF2's tests of this slab with Cl, CO and an adatom, a finer k-mesh than the energies' moved an energy of adsorption by up to 0.03 eV (1.5%), a wider cell (where the site was the same) by 0.02 eV (0.8%), and more held layers by 0.02 eV (0.9%), where the percentages are of those energies' mean size. ", "method": "Plane-wave PAW DFT in our DFT code. rev-vdW-DF2 made the structures and vibrations, from starts that learned potentials proposed, and r²SCAN+rVV10, optB88-vdW and RPBE are single points on those structures. optB88-vdW is close kin to rev-vdW-DF2, so their agreement shows little. RPBE has no dispersion, so it binds large fragments too weakly, to the slab and to each other. A star marks what is adsorbed. Energies are electronic, with no zero-point energy unless they say so. PET-MAD ran with D3 dispersion. The slab is Mo64, with its lowest 32 atoms held, in a cell of 1.12 nm² by 25 Å, with a dipole correction. Its k-mesh is 2×2 shifted for structures and 3×3 for energies, which are extrapolated from a Gaussian smearing of 0.2 eV. Each energy had a search for lower electronic states. rev-vdW-DF2's also tested for a magnet, and the other methods have spin only where it found one. In a bond or a structure the slab's atoms are marked (s) and the layer's (l), and z is from the slab's highest atom under the layer alone. Atoms count as bonded within 1.22 times the sum of their covalent radii plus 0.1 Å, and hollows of different stacking aren't told apart. Wavenumbers are with the slab held still, so by the reduced mass the stretch of a bond to one of its atoms is too low, by up to about half where that atom is much the lighter. The layer is held still too, so the stretch of a heavy atom's bond to one of its light atoms can be several times too low. The layer's copies are spectators, and whatever the equation names is added to them. Every structure has that same count, which stay whole on the slab but are arranged anew, and its energy is taken against the layer alone, as its own search arranged it, which needn't be the lowest way. What is added can squeeze the spectators into the rest of a small cell, which can cost more than on a wide face at this coverage. Only a metal atom that is added, bare or in a complex, may bond to spectators, and not if one of its ligands is their like. Any other bond to one counts as another species, and so as another step. Whether such a layer would form, or last at a process's temperature, isn't tested here.", "the_layer_alone_in_rev-vdW-DF2": {"copies_by_their_bonds": {"C to 4 Mo": 4, "C to 5 Mo": 3, "C to 3 Mo": 1}, "it_rebuilds_the_face": "It moves atoms of the slab by up to about 1.6 Å."}, "known_errors": ["Against 9 binding energies of H, O and small molecules on Ru, Rh and Ir, derived from measurements, the mean absolute error was 0.33 eV (29% of the mean size) in rev-vdW-DF2, 0.49 (43%) in r²SCAN+rVV10, 0.33 (29%) in optB88-vdW and 0.29 (25%) in RPBE. In rev-vdW-DF2, all of them were too strong. RPBE's error is mostly that of NH₃ and two alkanes, which it binds too weakly or not at all. In rev-vdW-DF2, 7 differences between them of over 0.2 eV (0.61 on average) were 25% off, and 100% had the right sign. So rev-vdW-DF2 missed our pass mark (0.2 eV and 25%, with differences under 50% off and 85% right in sign). Trends between faces are barely tested. No measured case had a halogen, a precursor or a large ligand, or was on Mo or a compound.", "In all 26 whole reactions that were checked against tabulated enthalpies (of metal halides, carbonyls and RuO₄), all four methods put the way from the gaseous precursor to the film too far uphill, by a mean 1.6 to 1.9 eV a molecule (47% to 57% of the mean size). Their spread doesn't show this error, and how it's shared among the steps is unknown.", "That check is of clean faces. Among spectators only two values were checked, water's binding among O on Ru and CO's barrier to burning among O on Rh (with 0.44 of a layer, against the measured 0.5), and the mean absolute error was 0.18 eV (20% of the mean size) in rev-vdW-DF2, 0.33 (37%) in r²SCAN+rVV10, 0.18 (21%) in optB88-vdW and 0.27 (30%) in RPBE. These are too few for a pass.", "A lower arrangement may exist. A fragment that is no step's reactant has seldom had such a start.", "Of 161 random states and tops on covered faces, a search twice as long from another seed found one lower by over 0.1 eV for 29 (18%), by 1.12 eV at most, and only a higher one for 25. It found one for 1 of the 2 that had none.", "In 14 random cases with no spin in the narrower cells, VASP's r²SCAN+rVV10 gave the saddles' heights over their two ends within 0.008 eV of this program's on average (1.0% of their mean size), and 0.04 eV at worst."], "search": "The learned potential PET-MAD relaxed 56 starts, and then 32 changes to the lowest. Some were set aside, as it broke up (6 starts); one of the slab's atoms left its site (1 start); two spectators came within bonding distance (1 start). Another learned potential relaxed the lowest again. DFT relaxed 3 of the proposed structures.", "reaction": "MoO2F(g) → MoO2F*", "its_energy_eV": {"covered": {"rev-vdW-DF2": -5.8, "r²SCAN+rVV10": -6.11, "optB88-vdW": -5.84, "RPBE": -4.63, "range": "1.48 eV, 26% of their mean size (0.31 eV without RPBE)", "signs": "agree"}, "clean": {"rev-vdW-DF2": -5.31, "r²SCAN+rVV10": -5.7, "optB88-vdW": -5.28, "RPBE": -3.82}}, "rise_from_the_clean_face_eV": {"rev-vdW-DF2": -0.49, "r²SCAN+rVV10": -0.41, "optB88-vdW": -0.56, "RPBE": -0.81, "range": "0.40 eV, 70% of their mean size (0.15 eV without RPBE)", "signs": "agree"}, "in_rev-vdW-DF2": {"bonded": "Mo to 5 Mo; O to 1 Mo (×2); Mo to a spectator's C", "bonded_on_the_clean_face": "Mo to 4 Mo; O to 3 Mo (×2)", "bonds_to_the_slab_Å": {"Mo1–Mo(s)": [2.92, 2.93, 2.94, 3.02, 3.02], "O3–Mo(s)": [1.84], "O4–Mo(s)": [1.85]}, "own_bonds_Å": {"Mo1–F2": 1.9, "Mo1–O3": 1.97, "Mo1–O4": 1.96}, "bader_charge_e": -0.71, "bader_charges_e": {"Mo1": 1.78, "F2": -0.59, "O3": -0.96, "O4": -0.94}, "work_function_eV": {"the_layer_alone": 5.01, "with_it": 5.84}, "wavenumbers_cm-1": "79 114 145 165 191 201 251 447 460 601 627 651", "to_the_nearest_spectators_Å": ["Mo1–C(l) 2.00", "O4–C(l) 3.45", "O3–C(l) 3.65"], "structure_Å": "Mo1 0.00 0.00 1.13; F2 -0.70 -0.04 2.90; O3 0.10 1.96 1.31; O4 1.62 -0.94 1.71; Mo(s) -0.02 -1.88 -1.10; Mo(s) -1.51 0.63 -1.30; Mo(s) 0.44 2.57 -0.40; Mo(s) 2.48 -1.39 0.14; Mo(s) 1.36 0.47 -1.43; C(l) -1.50 -0.89 0.15; C(l) 4.57 -0.81 -0.06; C(l) -0.13 4.26 -1.52"}, "doubts": ["Some of these results are doubtful; see the notes after them."], "notes_on_the_results": {"doubts": ["MoO2F*, with the layer, moves an atom of the slab by about 1.72 Å, so it doesn't simply lie on the face as that was cut."]}, "run_times": ["a search for a fragment's layers with the learned potential PET-MAD (82 atoms): 2,179 s on 16 vCPUs (AMD EPYC).", "anneals by molecular dynamics, and relaxations with a learned potential, and not DFT (72 atoms): 104 s on one shared H100.", "relaxations with a learned potential, and not DFT, 2 runs (72 to 76 atoms): 1 s each on one shared H100.", "rev-vdW-DF2 relaxation of a slab in our DFT code, 8 runs (72 to 76 atoms): 50 to 399 s each on 16 vCPUs (AMD EPYC, Intel Xeon).", "rev-vdW-DF2 single point on a slab in our DFT code, with a search for lower electronic states, 4 runs (72 to 76 atoms): 24 to 446 s each on 16 vCPUs (AMD EPYC, Intel Xeon).", "a search for a fragment's poses with the learned potential PET-MAD (68 atoms): 347 s on 16 vCPUs (AMD EPYC).", "a search for a fragment's poses among spectators with the learned potential PET-MAD (76 atoms): 342 s on 16 vCPUs (Intel Xeon).", "r²SCAN+rVV10 single point on a slab in our DFT code, with a search for lower electronic states, 2 runs (72 to 76 atoms): 167 to 202 s each on 16 vCPUs (AMD EPYC).", "optB88-vdW single point on a slab in our DFT code, with a search for lower electronic states, 2 runs (72 to 76 atoms): 69 to 123 s each on 16 vCPUs (Intel Xeon).", "RPBE single point on a slab in our DFT code, with a search for lower electronic states, 2 runs (72 to 76 atoms): 39 to 175 s each on 16 vCPUs (AMD EPYC, Intel Xeon).", "rev-vdW-DF2 force constants of an adsorbate by finite differences in our DFT code (76 atoms): 456 s on 16 vCPUs (Intel Xeon)."]}